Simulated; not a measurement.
{"material": "amorphous Si₅₁Al₄₉ oxide", "family": "silicate glasses and oxynitrides", "design": {"base": "Si", "second": "Al", "second_percent": 49, "third": null, "third_percent": 0, "fourth": null, "fourth_percent": 0, "nitrogen": 0}, "nominal_atomic_percent": {"Al": 17.79, "O": 63.7, "Si": 18.51}, "method": "One cell of this glass, which learned potentials quenched from the melt and DFT then relaxed. One cell's values scatter about the glass's. Springs kept the hot anions from pairing. So fast a quench leaves more disorder than a real glass has, and the composition may really crystallise or unmix. VASP then calculated the cells in r²SCAN+rVV10 at one k-point, without spin. A cell counts as relaxed if no force is over 0.15 eV/Å. A learned potential proposes how the ions follow a strain or a field, and directions in which it slides are pinned. That can leave one cell's modulus a fifth too high. The moduli are Voigt's averages, an upper bound. Neighbours are counted within 1.32 times the cation's usual distance to its three nearest anions, and their means are over the cations. The mean bond length averages each kind of bond's median. The formation energy is from the elements' crystals and molecules, whose runs had their own cutoff and k-meshes, with no correction. The electrons' responses are plain r²SCAN's. The spectrum is of independent electrons on a finer mesh, with the empty bands raised by HSE06's shift. Tauc's line is fitted where α is 30,000 to 200,000 per cm, and no gap is given where it ends well below the cells' lowest transitions. The index is at 633 nm, from ε∞ in a finite field, with that spectrum's dispersion.", "check_against_measurements": {"summary": "Against measurements on dense films and bulk glasses of oxides and oxynitrides, this method's mean error, and its root-mean-square error in a change, were: density 1% low and 5% (45 cases); Young's modulus 18% low and 21% (29 cases); index 1% high and 3% (34 cases); dielectric constant κ 3% low and 37% (76 cases); Tauc gap 13% low and 23% (31 cases, and 1 with no value). Over amorphous materials of all sorts, they were 1% high and 2% for 50 bond lengths, and 1% high and 13% for 53 coordination numbers. No formation energy or thermal conductivity was compared.", "properties": {"density": {"bar": "met", "least_change_taken_as_resolved": "12%"}, "Young's modulus": {"bar": "missed, with an error in a change of 21% (23% among films), against a bar of 11% and 64% for predicting no change", "least_change_taken_as_resolved": "26%"}, "refractive index": {"bar": "missed, with an error in a change of 4.1% among films, against a bar of 3.5% and 19% for predicting no change", "least_change_taken_as_resolved": "7%"}, "dielectric constant κ": {"bar": "missed, with an error in a change of 37% (45% among films), against a bar of 15% and 90% for predicting no change", "least_change_taken_as_resolved": "57%"}, "Tauc gap": {"bar": "missed, with an error in a change of 23%, against a bar of 9% and 39% for predicting no change", "least_change_taken_as_resolved": "26%"}, "mean bond length": {"bar": "missed, with an error in a change of 2.7% among films, against a bar of 2% and 22% for predicting no change", "least_change_taken_as_resolved": "4%"}, "mean coordination number": {"bar": "missed, with an error in a change of 13% (15% among films), against a bar of 10% and 69% for predicting no change", "least_change_taken_as_resolved": "17%"}}}, "atoms_in_the_cell": {"Al": 18, "O": 65, "Si": 19}, "density_g_per_cm3": 2.326, "youngs_modulus_gpa": 65.67, "mean_coordination": 4.081, "mean_bond_length_angstrom": 1.705, "formation_energy_ev_per_atom": -3.017, "static_dielectric_constant": 4.596, "refractive_index": 1.501, "tauc_gap_ev": 6.316, "bulk_modulus_gpa": 31.377, "shear_modulus_gpa": 28.523, "electronic_dielectric_constant": 2.226, "hse06_gap_between_levels_at_gamma_ev": 5.717, "failures": [], "structure_from_the_learned_potential": {"cubic_cell_side_angstrom": 11.395, "positions_angstrom": {"Al": [[0.308, 3.491, 6.713], [2.407, 11.333, 1.668], [7.41, 8.095, 8.68], [7.465, 0.043, 8.369], [3.006, 3.156, 1.615], [0.748, 1.38, 2.693], [10.094, 4.203, 11.342], [11.256, 5.669, 9.18], [4.573, 8.29, 8.742], [4.886, 9.99, 5.555], [7.712, 9.852, 6.182], [6.473, 2.916, 9.038], [2.686, 4.064, 10.1], [10.223, 8.55, 10.136], [9.087, 8.387, 1.618], [2.031, 9.833, 3.887], [10.094, 5.442, 6.101], [9.97, 0.872, 6.703]], "O": [[2.995, 6.978, 2.407], [1.882, 2.955, 6.586], [1.659, 5.282, 9.13], [4.118, 8.531, 0.465], [4.705, 3.315, 1.513], [3.323, 7.179, 8.845], [10.411, 2.526, 7.545], [8.42, 8.738, 10.053], [11.122, 11.332, 7.521], [3.616, 0.56, 7.84], [7.172, 9.693, 7.892], [8.868, 6.141, 4.85], [3.313, 3.125, 8.816], [3.355, 5.086, 7.083], [7.129, 5.357, 2.928], [9.675, 8.2, 3.244], [9.919, 4.404, 9.519], [1.183, 11.249, 3.351], [1.654, 7.574, 0.252], [3.751, 11.164, 0.548], [8.387, 0.129, 6.831], [8.648, 9.923, 0.924], [10.936, 2.578, 2.97], [9.069, 8.848, 5.761], [10.483, 7.942, 0.485], [3.853, 4.85, 11.048], [0.831, 0.68, 0.938], [7.996, 11.326, 10.001], [8.19, 2.516, 8.853], [6.408, 9.28, 5.243], [6.277, 5.3, 0.496], [5.853, 3.066, 10.586], [2.511, 1.672, 2.379], [10.788, 2.642, 11.357], [10.843, 4.021, 5.221], [1.712, 6.066, 4.516], [6.19, 10.032, 11.315], [1.799, 10.213, 8.557], [0.439, 6.359, 2.231], [1.148, 8.684, 4.788], [1.99, 2.895, 11.312], [5.958, 7.7, 9.421], [6.757, 5.007, 5.59], [4.514, 2.675, 6.567], [2.186, 4.407, 2.479], [11.35, 5.519, 11.161], [4.138, 9.4, 7.29], [5.446, 0.215, 5.97], [1.635, 7.059, 6.941], [6.091, 1.291, 8.244], [3.59, 10.003, 4.486], [8.832, 4.722, 0.949], [10.083, 1.507, 5.113], [10.861, 6.996, 5.533], [2.279, 9.488, 2.059], [10.953, 10.072, 9.886], [6.347, 4.413, 8.145], [10.656, 7.256, 9.117], [0.806, 1.019, 9.71], [7.91, 7.203, 1.274], [7.649, 6.781, 7.511], [4.162, 9.9, 9.644], [8.603, 3.587, 4.153], [8.774, 4.535, 7.118], [11.239, 5.057, 7.419]], "Si": [[7.566, 5.655, 1.362], [3.263, 3.459, 7.254], [3.333, 10.459, 8.284], [0.281, 6.831, 0.695], [7.751, 4.972, 4.313], [4.912, 1.195, 7.068], [0.72, 1.789, 11.128], [10.066, 2.869, 4.279], [9.316, 3.475, 8.325], [9.546, 7.75, 4.74], [7.788, 10.068, 10.978], [0.412, 11.012, 8.925], [7.202, 5.285, 7.146], [1.123, 7.259, 5.439], [2.526, 6.168, 7.961], [2.802, 8.128, 1.287], [4.593, 9.978, 11.287], [5.206, 4.125, 0.213], [1.878, 5.887, 2.909]]}}, "structure_relaxed_by_dft": {"cubic_cell_side_angstrom": 11.37, "positions_angstrom": {"Al": [[0.308, 3.482, 6.683], [2.403, 11.314, 1.66], [7.407, 8.08, 8.665], [7.447, 0.052, 8.348], [3.001, 3.146, 1.621], [0.741, 1.382, 2.695], [10.078, 4.197, 11.325], [11.229, 5.656, 9.159], [4.571, 8.262, 8.729], [4.884, 9.938, 5.534], [7.69, 9.831, 6.168], [6.457, 2.895, 9.023], [2.675, 4.037, 10.077], [10.202, 8.531, 10.119], [9.072, 8.381, 1.613], [2.014, 9.824, 3.884], [10.066, 5.43, 6.095], [9.943, 0.869, 6.684]], "O": [[2.985, 6.97, 2.41], [1.881, 2.937, 6.531], [1.65, 5.253, 9.116], [4.117, 8.527, 0.47], [4.699, 3.313, 1.53], [3.316, 7.158, 8.848], [10.4, 2.513, 7.532], [8.409, 8.734, 10.035], [11.088, 11.291, 7.501], [3.61, 0.551, 7.804], [7.153, 9.675, 7.88], [8.838, 6.137, 4.849], [3.289, 3.101, 8.784], [3.351, 5.074, 7.068], [7.094, 5.389, 2.922], [9.657, 8.181, 3.235], [9.896, 4.397, 9.504], [1.151, 11.232, 3.373], [1.65, 7.575, 0.251], [3.731, 11.156, 0.528], [8.357, 0.135, 6.805], [8.633, 9.924, 0.937], [10.907, 2.586, 2.942], [9.064, 8.847, 5.756], [10.454, 7.925, 0.482], [3.841, 4.825, 11.023], [0.82, 0.664, 0.939], [7.996, 11.321, 9.974], [8.173, 2.501, 8.84], [6.401, 9.212, 5.235], [6.285, 5.269, 0.468], [5.818, 3.02, 10.567], [2.503, 1.659, 2.374], [10.756, 2.628, 11.31], [10.811, 4.022, 5.203], [1.704, 6.043, 4.522], [6.186, 10.03, 11.283], [1.8, 10.179, 8.544], [0.432, 6.356, 2.237], [1.141, 8.661, 4.774], [1.986, 2.873, 11.295], [5.959, 7.67, 9.404], [6.726, 5.008, 5.586], [4.514, 2.666, 6.535], [2.172, 4.395, 2.468], [11.334, 5.507, 11.136], [4.137, 9.359, 7.267], [5.447, 0.186, 5.95], [1.63, 7.048, 6.941], [6.079, 1.285, 8.217], [3.578, 9.99, 4.476], [8.831, 4.729, 0.972], [10.061, 1.52, 5.102], [10.833, 6.979, 5.529], [2.269, 9.487, 2.057], [10.937, 10.053, 9.888], [6.328, 4.397, 8.14], [10.627, 7.242, 9.095], [0.816, 1.014, 9.678], [7.892, 7.207, 1.248], [7.66, 6.763, 7.508], [4.167, 9.876, 9.614], [8.572, 3.599, 4.132], [8.751, 4.513, 7.101], [11.213, 5.038, 7.407]], "Si": [[7.551, 5.659, 1.355], [3.256, 3.443, 7.22], [3.331, 10.427, 8.255], [0.282, 6.82, 0.696], [7.714, 4.978, 4.302], [4.91, 1.184, 7.034], [0.714, 1.772, 11.102], [10.032, 2.877, 4.254], [9.3, 3.46, 8.311], [9.523, 7.736, 4.735], [7.786, 10.066, 10.956], [0.413, 10.979, 8.906], [7.184, 5.272, 7.141], [1.116, 7.241, 5.439], [2.521, 6.152, 7.956], [2.798, 8.121, 1.289], [4.59, 9.971, 11.257], [5.198, 4.103, 0.214], [1.871, 5.873, 2.913]]}}, "run_times": ["melt and quench on the learned potential PET-MAD-S 1.6 (with VASP's single points, to correct its pressure), 3 runs (102 atoms): 4,038 to 9,279 s each on 4 vCPUs (AMD EPYC, Intel Xeon).", "r²SCAN+rVV10 relaxation in VASP, 6 runs (99 to 102 atoms): 262 to 566 s each on 16 vCPUs (AMD EPYC).", "r²SCAN response to a field in VASP, 4 runs (99 to 102 atoms): 752 to 1,686 s each on 16 vCPUs (AMD EPYC, Intel Xeon).", "r²SCAN+rVV10 force constants in VASP, 4 runs (99 to 102 atoms): 439 to 627 s each on 16 vCPUs (AMD EPYC, Intel Xeon).", "r²SCAN+rVV10 elastic constants in VASP, with no result: 1,181 s on 16 vCPUs (AMD EPYC).", "HSE06 levels in VASP, 4 runs (99 to 102 atoms): 114 to 132 s each on 16 vCPUs (AMD EPYC, Intel Xeon).", "r²SCAN optical spectrum in VASP, 4 runs (99 to 102 atoms): 387 to 693 s each on 16 vCPUs (AMD EPYC, Intel Xeon).", "melt and quench on the learned potential PET-MAD-S 1.6, 3 runs (99 to 102 atoms): 3,425 to 7,322 s each on 4 vCPUs (AMD EPYC, Intel Xeon).", "r²SCAN+rVV10 elastic constants in VASP, 5 runs (99 to 102 atoms): 622 to 1,305 s each on 16 vCPUs (AMD EPYC, Intel Xeon).", "r²SCAN response to a field in VASP (again, by damped steps, as the Born charges had missed their sum rule) (102 atoms): 2,547 s on 16 vCPUs (AMD EPYC)."]}